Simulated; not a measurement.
{"film": "amorphous In–Ga–Zn oxide (In:Ga:Zn = 1:2:1)", "defect": "one added H", "series": "Added H atoms in amorphous In–Ga–Zn oxide (In:Ga:Zn = 1:2:1), from site to site", "method": "Plane-wave PAW DFT in our DFT code, at the one k-point (¼, ¼, ¼) and at the film's own fixed lattice. r²SCAN found the structures, with the middle of a smooth cutoff at 330 eV in the searches and then at 540 eV. HSE06, DD-PBE0 and HISS are single points at those structures, at 510 eV. DD-PBE0 has 1/ε∞ = 0.287 of exact exchange, by the film's calculated ε∞, and HISS is a double range-separated hybrid. An even number of electrons was relaxed without spin, and then tested for a lower magnetic state in r²SCAN, but in the hybrids only at saddles with a narrow gap. \"HSE06, relaxed\" is no single point, but has each structure converged again in HSE06. At each charge DFT relaxed starting structures about the site, and for a full shell that stayed there a learned potential proposed more. The lowest form at the site was taken, which needn't be the lowest in the cell. Where hops were searched, it then settled, step by step, into any lower minimum that it reaches with its electrons kept, either over less than 0.2 eV or, if that minimum is no hop away, by a way no higher than its lowest hop. Values are for the settled form unless they say otherwise. H was searched throughout one sphere, of radius 3.5 Å about an O, so its forms lie at different places. At +1 it's a hydroxyl. At −1 it was searched as H⁻ on metal, and separately as a hydroxyl beside two electrons that metals trap within 4.2 Å of the H, and a level takes the lower of those in each method unless it says otherwise. That second search mostly began by drawing two metals together as the O between them made way. It had no learned potential, hops or settling, so how fast its form arises is unknown, and charge 0 wasn't started from it. A formation energy has the Fermi level at the conduction edge, counts O from ½O₂ and H from ½H₂ at rest, and has Kumagai and Oba's correction for a charge's images. A level (q/q′) is the Fermi level at which those charges tie. Levels are counted from the same method's conduction edge in the perfect cell, with its atoms at rest, so a negative one is in the gap and a positive one in the band. That edge is at Γ, from a 2×2×2 mesh. Electrons that spread over more than a quarter of the atoms are the band's, and give no value. Atoms' shares and charges, lengths and harmonic wavenumbers are r²SCAN's. A free energy adds the ideal gas and three modes for each atom that comes or goes, and no other change in the film's vibrations or edges. To see whether the glass itself had relaxed, each full shell's form was undone, with any missing O put back in the best of up to 25 holes. A form one hop away wasn't, and may include such a gain. It's the end of one of the lowest few hops, and others may end lower. In, Ga and Zn count as bonded to O within 2.65, 2.35 and 2.5 Å, and to H within 2.45, 2.2 and 2.25. A bond to O is broken or made if it passes that by 0.15 Å on both sides. Coordinates are in Å from the O, the vacant site, the H or the middle of two H.", "film's_making": "The film is modelled by 8 cubic, periodic and stoichiometric cells of 171 atoms, with no surface and no hydrogen of their own. A learned potential cooled each from a melt, at 10 K/ps from 1,900 to 700 K, at no pressure. r²SCAN relaxed the cells to zero pressure, though a cube keeps a shear stress of about 1 GPa, and aged them: it put a vacancy (neutral, and +2) or a proton at each O, or a hydride beside each metal atom, relaxed, undid that and relaxed again, and kept any form that was over 0.04 eV lower with no O–O or metal–metal bond. A wider search can still find lower ones. A sputtered or ALD film isn't made so, and its structure may differ.", "known_errors": "At 34 sites r²SCAN's search was repeated with twice the effort and another seed. Of their 60 forms, 49 kept their energy within 0.05 eV. Seven came out lower, by up to 0.4 eV (about 30% of r²SCAN's gap), and four higher, by up to 0.75. Forms in five compositions were relaxed again in cells eight times as large, in r²SCAN at the lower cutoff and with no new search. Some bare vacancies then gave their electrons to the band, and fell by 0.4 to 1.5 eV (30% of r²SCAN's gap or more), so the small cell can hold forms that a film wouldn't. They were all three neutral ones whose filled level lay within 0.3 eV of the conduction edge, three of 13 from there to 0.7, and seven of nine at +1 within 0.6, but none of 13 deeper forms. With electrons kept at the defect, 39 levels moved by 0.05 eV (root mean square; 4% of that gap), and 81 formation energies by 0.06, but 20 others, in which more than five atoms move over 0.5 Å, by 0.18 (15%). At the same structures, 16 r²SCAN levels differed in VASP by 0.04 eV, and 40 formation energies by 0.07 (root mean squares; 3 and 5% of the gap). From each method's conduction edge, 29 levels lay on average 0.57 eV higher in r²SCAN than in the RPA with G₀W₀'s edge, and 0.40 higher in HSE06 (19 and 14% of G₀W₀'s gap). DD-PBE0's and HISS's differed from the RPA's by 2 and 5% of it (root mean squares), though their gaps are 17% wider. Those tests were made before the hydroxyl was searched at −1. With about twice the starts its energy stayed within 0.05 eV at 17 of 24 sites, fell at six, by up to 0.3 eV (about 25% of r²SCAN's gap), and rose at one, by 0.4. A site then also starts from the whole cell's other minima, which lowered about one in eight, by a median of 0.3 eV and up to 1.2. Others may be missed by as much. In cells eight times as large, 20 forms with two electrons trapped beside one H were relaxed again too. Five of the nine whose filled level lay over r²SCAN's conduction edge or within 0.3 eV of it gave them to the band, but none of 11 deeper ones. With their electrons kept, their levels moved by 0.05 eV (root mean square; 3% of r²SCAN's gap). With the hydroxyl, 13 r²SCAN levels differed in VASP by 0.02 eV (2% of the gap), and 11 lay on average 0.57 eV over the RPA's, HSE06's 0.36 over, DD-PBE0's 0.04 under and HISS's 0.06 over (19, 12, 1 and 2% of G₀W₀'s gap). The correction for images puts its whole charge at the H, which by a model of two point charges lowers its level by about 0.02 eV.", "lab_check": "We found no measured thermodynamic level or formation energy of this defect in an amorphous film, so those and their trends with composition are unchecked. r²SCAN and HSE06 make H a shallow donor in crystalline ZnO, In₂O₃ and β-Ga₂O₃, as H or muonium is observed to be, while DD-PBE0 and HISS put its (+1/−1) level 0.3 eV under β-Ga₂O₃'s conduction edge. In dense amorphous InGaZnO₄ each method makes the lowest H⁺ stabler than the lowest H⁻ up to the conduction edge, in all eight cells, and in HSE06 no neutral atom was stable at any of 58 sites, as measured carriers and muons imply. A hydroxyl beside two trapped electrons, which was searched after that check, is stabler than the cell's lowest H⁺ at the edge in one of them in DD-PBE0 and HISS, and in none in r²SCAN or HSE06. With no bar set, H⁻'s filled level there (at the 50 or so sites where it stood out from the valence band) was on average 27% shallower in HSE06 than a measured state that grows with H but may be OH's, and 3 to 6% deeper in HISS and DD-PBE0. Five of hydrogen's harmonic wavenumbers in crystalline ZnO and In₂O₃ were 5.3% from measured ones in r²SCAN (root mean square, with the stretches' anharmonicity taken out), which just misses our bar of 5%. HSE06's gap of amorphous InGaZnO₄ is 21% under measured ones, and DD-PBE0's and HISS's are 8 to 9% over.", "cell": {"atoms": "In18 Ga36 Zn18 O99", "side_Å": 12.93, "film's_density_g/cm³": 5.66}, "site": "cell 8, site 113, an O that was chosen at random, apart from its cell's others", "cell's_gap_eV": {"r²SCAN": 1.71, "HSE06": 2.87, "DD-PBE0": 3.94, "HISS": 3.82, "HSE06, relaxed": 2.92}, "calculated_static_permittivity_in_the_correction": 12.2, "charges": [{"charge": "+1", "starting_structures": "59, of which 3 went to another place or bonding", "hydrogen_is": "a hydroxyl", "hydrogen": [{"nearest_O_Å": 0.985, "next_O_Å": 1.76, "between_those_O_Å": 2.66, "nearest_O's_metals": "Ga at 1.87 Å (4 O), Zn at 2.10 Å (5 O)", "Bader_charge_e": 0.63}], "from_the_chosen_site_Å": 1.72, "film's_change": {"furthest_move": "Zn by 1.87 Å", "move_over_0.5_Å": "2 Zn and 2 O", "bonds_broken": "1 In–O, 1 Ga–O and 2 Zn–O", "bonds_made": "4 Zn–O"}, "atoms_within_3.5_Å_xyz": "H 0.00 0.00 0.00; O -0.01 0.43 0.89; O 0.84 -0.38 -1.50; Ga 1.74 0.80 1.42; O -2.30 -0.82 -0.52; Ga -2.31 -0.60 1.39; Ga 0.35 1.10 -2.52; Zn -0.82 2.31 1.34; Ga 2.68 -0.51 -0.96; O -1.20 -2.12 1.62; Zn -1.32 -2.76 -0.15; O -2.64 1.33 1.08; O 3.01 0.96 0.06; O -1.38 1.69 -2.38; In -2.90 1.13 -1.11; O 1.20 2.42 2.04; Zn 1.06 -2.16 -2.45; O 2.87 -1.98 0.17", "H's_wavenumbers_cm⁻¹": [3334, 1048, 825], "formation_energy_eV": {"r²SCAN": -0.88, "HSE06": -0.75, "DD-PBE0": -0.32, "HISS": -0.38, "HSE06, relaxed": -0.73}, "of_which_the_images'_correction_in_r²SCAN_eV": 0.12}, {"charge": "0", "searched_without": "any start from the hydroxyl beside trapped electrons, which with one electron may be a form too, and the lowest", "starting_structures": "2, of which 1 gave electrons to the conduction band", "hydrogen_is": "H on metal", "hydrogen": [{"nearest_O_Å": 2.302, "its_metals": "Zn at 1.69 Å (4 O)", "Bader_charge_e": -0.1}], "from_the_chosen_site_Å": 3.48, "film's_change": {"furthest_move": "O by 0.20 Å"}, "formation_energy_eV": {"r²SCAN": 1.94, "HSE06": 2.22, "DD-PBE0": 2.25, "HISS": 2.32}}, {"charge": "−1", "searched_as": "H⁻ on metal", "starting_structures": "45, of which 8 went to another place or bonding and 5 gave electrons to the conduction band", "hydrogen_is": "H on metal", "hydrogen": [{"nearest_O_Å": 2.434, "its_metals": "Zn at 1.65 Å (3 O), Ga at 1.81 Å (5 O)", "Bader_charge_e": -0.47}], "from_the_chosen_site_Å": 5.63, "film's_change": {"furthest_move": "O by 1.69 Å", "move_over_0.5_Å": "6 O", "bonds_broken": "3 In–O, 1 Ga–O and 1 Zn–O", "bonds_made": "2 Ga–O and 2 Zn–O"}, "atoms_within_3.5_Å_xyz": "H 0.00 0.00 0.00; Zn -1.54 0.51 -0.30; Ga 0.98 -0.51 1.44; O 2.21 0.80 0.64; Ga 1.95 1.31 -1.18; O -0.65 -1.39 2.21; O 1.53 -2.18 0.52; O 0.52 2.62 -0.58; O -2.19 -1.31 -1.04; O -2.14 1.00 1.47; O 0.48 1.18 2.70; Ga -0.92 -2.52 -1.68; O 2.58 -0.46 -1.84; In 0.66 2.80 1.45; O 1.07 1.30 -2.89; O 0.45 -1.86 -2.78; O -2.94 1.24 -1.39", "H's_wavenumbers_cm⁻¹": [1566, 840, 747], "highest_filled_Kohn–Sham_level_with_over_8%_on_H,_where_near_or_over_the_valence_edge_eV": {"r²SCAN": -1.28, "HSE06": -2.33, "DD-PBE0": -3.38, "HISS": -3.19, "HSE06, relaxed": -2.38}, "formation_energy_eV": {"r²SCAN": 1.02, "HSE06": 0.88, "DD-PBE0": 0.43, "HISS": 0.52, "HSE06, relaxed": 0.84}, "of_which_the_images'_correction_in_r²SCAN_eV": 0.12}, {"charge": "−1", "searched_as": "a hydroxyl beside two trapped electrons", "starting_structures": "95, of which 29 gave electrons to the conduction band, 3 trapped their charge elsewhere in the film and 9 went to another place or bonding. The structure given was relaxed from a minimum of another search in this cell", "hydrogen_is": "a hydroxyl", "hydrogen": [{"nearest_O_Å": 0.986, "next_O_Å": 1.66, "between_those_O_Å": 2.61, "nearest_O's_metals": "Ga at 1.90 Å (4 O), Zn at 2.09 Å (5 O)", "Bader_charge_e": 0.61}], "trapped_electrons": {"of_the_highest_filled_level": "Zn with 2 O has 17% (and gains 0.53 e), Ga with 3 O has 14% (and gains 0.65 e)", "closest_of_those_metals": "Zn–Ga at 2.39 Å, against 3.22 in the perfect film"}, "from_the_chosen_site_Å": 1.72, "film's_change": {"furthest_move": "O by 3.00 Å", "move_over_0.5_Å": "5 O and 3 Zn", "bonds_broken": "2 In–O, 1 Ga–O and 5 Zn–O", "bonds_made": "2 In–O and 4 Zn–O"}, "atoms_within_3.5_Å_xyz": "H 0.00 0.00 0.00; O -0.08 0.24 0.95; O 0.70 -0.36 -1.46; Ga 1.72 0.63 1.41; Zn -0.62 -1.72 -1.69; O -2.33 -0.96 -0.77; Zn -0.84 2.16 1.30; Ga -2.33 -0.75 1.22; Ga 2.52 -0.76 -0.99; Ga 0.35 1.09 -2.59; O -1.40 -2.35 1.34; O -2.66 1.17 0.91; O 2.97 0.72 0.03; O 1.17 2.27 1.97; O -1.40 1.59 -2.45; In -2.97 1.08 -1.25; O 2.70 -2.15 0.22", "H's_wavenumbers_cm⁻¹": [3274, 1103, 868], "trapped_electrons'_Kohn–Sham_level_eV": {"r²SCAN": -0.87, "HSE06": -1.65, "DD-PBE0": -2.62, "HISS": -2.31, "HSE06, relaxed": -1.66}, "formation_energy_eV": {"r²SCAN": 0.24, "HSE06": -0.01, "DD-PBE0": -0.46, "HISS": -0.38, "HSE06, relaxed": -0.06}, "of_which_the_images'_correction_in_r²SCAN_eV": 0.04, "relaxed_at_+1,_in_r²SCAN_at_the_lower_cutoff": {"over_the_form_given_at_+1_eV": 1.18, "film's_furthest_atom_from_its_first_place_Å": 2.99}}], "level_(+1/−1)_from_the_conduction_edge_eV": {"r²SCAN": 0.56, "HSE06": 0.37, "DD-PBE0": -0.07, "HISS": 0.0, "HSE06, relaxed": 0.34}, "that_level_with_each_form_at_−1_eV": {"searched as H⁻ on metal": {"r²SCAN": 0.95, "HSE06": 0.81, "DD-PBE0": 0.37, "HISS": 0.45, "HSE06, relaxed": 0.78}, "searched as a hydroxyl beside two trapped electrons": {"r²SCAN": 0.56, "HSE06": 0.37, "DD-PBE0": -0.07, "HISS": 0.0, "HSE06, relaxed": 0.34}}, "stable_charge_at_the_conduction_edge,_before_any_hop": {"r²SCAN": "+1", "HSE06": "+1", "DD-PBE0": "−1", "HISS": "+1", "HSE06, relaxed": "+1"}, "those_methods_agree_on_it": false, "notes": ["At charge +1, the film doesn't go back once the defect is undone, but in r²SCAN stays 0.26 eV over where it began.", "At charge 0, relaxing in HSE06 led to another structure, with a move of 0.5 Å, so that has no value.", "In the first form at −1, it settled outside the places or the bonding that were searched, and the values are for where it went.", "In the first form at −1, the film doesn't go back once the defect is undone, but in r²SCAN stays 0.46 eV over where it began.", "In the second form at −1, the film doesn't go back once the defect is undone, but in r²SCAN stays 1.55 eV over where it began."], "note_on_the_runs": "A run of rough relaxations has up to four, with the time of all and the steps of the longest.", "run_times": ["rough r²SCAN relaxations of a search, in our DFT code, 34 runs (171 to 172 atoms): 32 to 513 s each on 8 vCPUs (AMD EPYC).", "relaxations with a learned potential, and not DFT, 2 runs (172 atoms): 6 to 8 s each on one shared H100.", "r²SCAN relaxation and single point, in our DFT code, 8 runs (171 to 172 atoms): 171 to 581 s each on 8 vCPUs (AMD EPYC, Intel Xeon).", "single points in HSE06, DD-PBE0, HISS, with the search for lower states, in our DFT code, 4 runs (171 to 172 atoms): 39 to 102 s each on one H200.", "HSE06 relaxation and single point, in our DFT code, 4 runs (171 to 172 atoms): 22 to 54 s each on one H200.", "r²SCAN force constants by finite differences, in our DFT code, 3 runs (172 atoms): 221 to 561 s each on 8 vCPUs (AMD EPYC, Intel Xeon).", "the molecule H₂ in each method, in our DFT code (2 atoms): 43 s on one H200.", "rough r²SCAN relaxations of a search, in our DFT code, 27 runs (171 to 172 atoms): 77 to 2,676 s each on 4 vCPUs (AMD EPYC, Intel Xeon).", "single points in HSE06, DD-PBE0, HISS, with the search for lower states, in our DFT code (172 atoms): 63 s on one H100.", "HSE06 relaxation and single point, in our DFT code (172 atoms): 30 s on one H100.", "single points in r²SCAN, HSE06, DD-PBE0, HISS, with the search for lower states, in our DFT code (171 atoms): 123 s on one H200.", "single points in HSE06, with the search for lower states, in our DFT code (171 atoms): 39 s on one H200."]}